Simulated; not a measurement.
{"formula": "Zr2CoPt9", "space_group": "P4/mmm", "property": "electric field gradients and quadrupole couplings", "method": {"name": "r²SCAN", "program": "our DFT code", "known_error": "In our tests on 74 crystals, none a known magnet or with a U, 83 quadrupole couplings lay typically 10% from the measured ones, but small ones can be far off, and in four salts with nearly degenerate d orbitals Fe's Mössbauer splittings were mostly 1.6 to 3 times too large."}, "notes": ["The gradients are for atoms at rest. Vzz is the tensor's principal value of largest size. A coupling is the size of eQVzz/h, for the isotope's tabulated quadrupole moment Q (Stone, IAEA, INDC(NDS)-0833, 2021). A site's number counts its element's sites in the structure's order. The gradients are calculated with harder PAW data than usual, which can change the gradients at elements other than Pt by about a tenth.", "Spin–orbit coupling is left out, which can move the gradients at and beside Pt. In our tests it moved some heavy elements' by next to nothing, and Bi's in Bi₂Se₃ by over half.", "The gradients are those of the magnetic state, whose order, uneven filling of the orbitals or slight distortion can give a site a gradient or an asymmetry that the structure's symmetry forbids. Where it makes a site's atoms differ, the largest is given. An NQR line leaves out the hyperfine field of that order, which would split it.", "The remaining notes are on the crystal's structure and ground state.", "r²SCAN puts the magnetic metals Cr, Fe and Co too low in energy beside many of their compounds, so one that has been made can seem unstable, most of all where that element is among its competing phases.", "r²SCAN can give a metal moments that are too large, or that the real one lacks, and can choose the wrong order."], "caution": "Some of these results are doubtful; see the notes after them.", "structure": {"cell": {"a": 3.985, "c": 11.873}, "sites": [["Zr", "2g", 0, 0, 0.3262], ["Co", "1a", 0, 0, 0], ["Pt", "1c", 0.5, 0.5, 0], ["Pt", "2e", 0, 0.5, 0.5], ["Pt", "2h", 0.5, 0.5, 0.3307], ["Pt", "4i", 0, 0.5, 0.1605]], "relaxed_in": "r²SCAN", "starting_structure": "a calculated one from the Alexandria database"}, "values": {"sites": {"Zr": {"Vzz_1e21_V_per_m2": -0.14, "asymmetry": 0.0, "isotope": "91Zr", "quadrupole_coupling_size_MHz": 0.585, "highest_NQR_line_MHz": 0.176}, "Co": {"Vzz_1e21_V_per_m2": -3.04, "asymmetry": 0.0, "isotope": "59Co", "quadrupole_coupling_size_MHz": 30.8, "highest_NQR_line_MHz": 6.61}}}, "ground_state": {"method": "r²SCAN", "program": "our DFT code", "energy_above_hull_meV_per_atom": 7, "magnetic_order": "antiferromagnetic"}, "notes_on_the_results": {"notes": ["By Löwdin's projections, Pt2's d orbitals hold 8.98 electrons, and dxy + dx²−y² − (dxz + dyz)/2 − dz² is +0.01, with z along the axis of Vzz; Pt3's d orbitals hold 8.97 electrons, and dxy + dx²−y² − (dxz + dyz)/2 − dz² is 0.00, with z along the axis of Vzz; Pt4's d orbitals hold 8.99 electrons, and dxy + dx²−y² − (dxz + dyz)/2 − dz² is +0.04, with z along the axis of Vzz. These counts move charge from anions to cations, so they compare only between sites with like neighbours, and to about 0.03 electron. A positive imbalance makes Vzz more positive, but uneven p orbitals, which aren't counted, often outweigh it.", "The gradient at Pt1, Pt2, Pt3 and Pt4 is what is left of large parts that cancel. In our repeats of gradients over 0.3 × 10²¹ V/m² that passed our other checks, our DFT code's and VASP's sizes differed by over a quarter at 3 of 36 sites of Pd and 12 of 55 of Pt.", "At Zr and Co, a coarser mesh of k-points may change the gradient by up to a quarter, or by 0.04 × 10²¹ V/m² where it is small."]}, "run_times": {"this_property": ["Our DFT code, r²SCAN single point with electric field gradients, 2 runs (24 atoms, spin-polarised, 800 eV cutoff): 6.7 min (324 k-points) and 13 min (512 k-points) on 16 vCPUs (Intel Xeon).", "Our DFT code, r²SCAN single point (24 atoms, 324 k-points, spin-polarised): 53 s on 16 vCPUs (AMD EPYC).", "Together these used 5.4 vCPU-hours."]}}